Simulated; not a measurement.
{"formula": "BaSrCeZrO6", "space_group": "P-1", "property": "refractive index and optical absorption", "method": {"name": "r²SCAN by independent particles, moved to HSE06's gap, without excitons, local fields, phonons or spin–orbit coupling", "program": "dft", "known_error": "In our tests on 54 crystals with direct gaps over 1.2 eV, it missed the refractive index measured below the gap by 3% on average, while Abbe numbers were about a quarter too high, and absorption near the edge was often only half the measured."}, "notes": ["r²SCAN misplaces the f levels of Ce, so the transitions from or to them are unreliable.", "The onsets share the error of HSE06's gap. In our three tests on gaps that end in an empty f level, HSE06 without spin–orbit coupling lay 0 to 1.1 eV above the measured optical gap.", "Coordinates of k are in the reciprocal axes of the conventional cell.", "The remaining notes are on the crystal's structure and ground state.", "The gap in r²SCAN is typically 20 to 30% too narrow, by our tests."], "caution": "Some of these results are doubtful; see the notes after them.", "values": {"refractive_index_at_long_wavelengths": 2.01, "electronic_permittivity": 4.05, "refractive_index_at_589_nm": 2.06, "refractive_index_at_589_nm_by_polarisation": {"at 38° from b": 2.05, "at 35° from c": 2.05, "at 27° from a": 2.07}, "birefringence_at_long_wavelengths": 0.019, "birefringence_at_589_nm": 0.02, "abbe_number": 30, "onset_of_direct_absorption_at_1_per_μm_eV": 4.56, "onset_above_band_gap_eV": 0.29, "onset_of_direct_absorption_at_10_per_μm_eV": 4.64, "direct_absorption_at_589_nm_per_μm": 0, "efficiency_of_an_ideal_solar_cell_0.5_μm_thick_by_direct_absorption_percent": 0.0}, "structure": {"cell": {"a": 6.021, "b": 6.04, "c": 8.517, "alpha": 90.22, "beta": 90.17, "gamma": 89.8}, "sites": [["Ba", "2i", 0.0056, 0.5212, 0.75], ["Sr", "2i", 0.4943, 0.0296, 0.7511], ["Ce", "1a", 0, 0, 0], ["Ce", "1h", 0.5, 0.5, 0.5], ["Zr", "1b", 0, 0, 0.5], ["Zr", "1e", 0.5, 0.5, 0], ["O", "2i", 0.0827, -0.0045, 0.2584], ["O", "2i", 0.2112, 0.2734, 0.5309], ["O", "2i", 0.2254, 0.2902, 0.9713], ["O", "2i", 0.2758, 0.7929, 0.5489], ["O", "2i", 0.2972, 0.7804, 0.9526], ["O", "2i", 0.436, 0.5412, 0.2415]], "relaxed_in": "r²SCAN", "starting_structure": "a calculated one from the Materials Project"}, "ground_state": {"method": "r²SCAN", "program": "dft", "energy_above_hull_meV_per_atom": 37, "magnetic_order": "none"}, "notes_on_the_results": {"notes": ["Every transition is moved up by 1.65 eV, which makes the least direct gap 4.29 eV, as in HSE06. That is also its band gap, to within 0.02 eV.", "The transition across r²SCAN's least direct gap, at a point near k = (0.46, −0.46, 0.33), is forbidden or nearly so: its Kane energy 2|p|²/m is under 0.01 eV. No transition at that point up to 3.0 eV higher has a mean Kane energy of 1 eV.", "The polarisations' onsets lie close together: their spread, from where one reaches 1 per μm to where all do, is 0.02 eV.", "Up to 11 eV, the mean ε₂, smoothed by 0.1 eV, has peaks of 3.2 at 5.3 eV, 5.3 at 8.1 eV and 4.7 at 9.6 eV.", "Spin–orbit coupling, which is left out, narrows the band gap by 0.09 eV, and may move the onsets by as much.", "The remaining notes are on the crystal's structure and ground state.", "Learned potentials relaxed some other structures of this formula and put them higher, and DFT didn't calculate them, so one may still be lower."]}, "run_times": {"this_property": ["HSE06 single point with band energies (20 atoms, 32 k-points, bands at 4 k-points): 2.8 min on 16 vCPUs (AMD EPYC).", "r²SCAN single point with independent-particle optics (20 atoms, 60 k-points, 199 bands, k·p interpolation between the k-points): 51 s on 16 vCPUs (Intel Xeon).", "r²SCAN single point with independent-particle optics (20 atoms, 60 k-points, 1 k-point for the optics, 87 empty bands): 24 s on 16 vCPUs (Intel Xeon).", "Together these used 65 vCPU-minutes."]}}